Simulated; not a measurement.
{"formula": "BaCu2SnS4", "space_group": "P3_121", "property": "lattice thermal conductivity", "of": {"temperature_K": 300}, "method": {"name": "the phonons' Boltzmann equation with three-phonon, four-phonon and isotope scattering, and wave-like tunnelling between branches, on forces from r²SCAN", "program": "The DFT code, phono3py 4.13 and FourPhonon 1.3, with our own scripts for the force constants", "known_error": "In our test of r²SCAN near 300 K on 7 crystals with such strongly damped phonons, it was typically a factor of 1.4 from the measured value, and mostly too low."}, "notes": ["The crystal is taken as perfectly ordered, and any mixing of its elements on one kind of site, as in a solid solution, would usually lower the conductivity, and greatly if their masses differ widely.", "The conductivity is a mean over directions, for the perfect lattice as it is at 0 K, whether or not that survives to this temperature.", "The force constants were fitted to the forces in 58 randomly displaced supercells, with Born charges found by perturbation theory with r²SCAN.", "The strongest bonds set the cubic forces' share, which says little of a loosely held atom.", "The carriers' medians are weighted by the heat that each mode carries, and that of the free path needn't be the product of the other two. These medians follow whichever modes still carry the heat, so more scattering can raise them.", "Branches are counted from the lowest at each wavevector.", "The phonons' mesh has 243 wavevectors, and a listed mode's share of the heat is that of all its equivalent wavevectors together. The modes nearest Γ also stand for the longer waves that the mesh misses, so their shares, and those of the lowest frequencies, depend on the mesh.", "Tunnelling between branches is in the conductivity, and is left out of the shares of the heat and of the medians.", "An element's sites are numbered in the order in which the structure lists them.", "Wavevectors q are in the reciprocal axes of the conventional cell.", "The values leave out spin–orbit coupling.", "The remaining notes are on the crystal's structure and ground state.", "r²SCAN puts Cu's and Ag's filled d levels too high, so such a compound's gap is typically 0.6 to 1.1 eV too narrow, and can close."], "caution": "Some of these results are doubtful; see the notes after them.", "values": {"conductivity_W_per_m_K": 1.9, "conductivity_by_axis_W_per_m_K": {"a": 1.9, "b": 1.9, "c": 1.8}, "isotopically_pure_conductivity_W_per_m_K": 1.9, "conductivity_in_100_nm_grains_W_per_m_K": 1.2, "conductivity_by_axis_within_one_100_nm_grain_W_per_m_K": {"a": 1.2, "b": 1.2, "c": 1.1}, "frequency_below_which_heat_is_carried_in_100_nm_grains_cm-1": {"50%": 39, "90%": 61}, "percent_of_heat_by_the_lowest_three_branches_in_100_nm_grains": 65, "lattice_thermal_diffusivity_mm2_per_s": 1.1, "isochoric_heat_capacity_MJ_per_m3_K": 1.66, "heat_carriers": {"median_free_path_nm": 68, "median_speed_km_per_s": 2.2, "median_lifetime_ps": 21, "percent_of_heat_capacity_that_carries_half_the_heat": 0.33}, "frequency_below_which_heat_is_carried_cm-1": {"50%": 31, "90%": 56}, "percent_of_heat_by_frequency_cm-1": {"0 to 20": 18, "20 to 30": 28, "30 to 40": 17, "40 to 50": 22, "50 to 60": 8, "60 to 70": 2, "over 70": 4}, "percent_of_heat_by_branch": {"1": 27, "2": 26, "3": 19, "4": 8, "5": 13, "6": 1, "7 to 72": 6}, "modes_that_carry_the_most_heat": [{"branch": 3, "at": "q = (1/9, 0, 0)", "equivalent_wavevectors": 6, "frequency_cm-1": 30, "speed_km_per_s": 4.3, "lifetime_ps": 37, "percent_of_heat": 12.6}, {"branch": 1, "at": "q = (1/9, 0, 0)", "equivalent_wavevectors": 6, "frequency_cm-1": 16, "speed_km_per_s": 2.4, "lifetime_ps": 62, "percent_of_heat": 6.7}, {"branch": 2, "at": "q = (1/9, 0, 0)", "equivalent_wavevectors": 6, "frequency_cm-1": 17, "speed_km_per_s": 2.3, "lifetime_ps": 56, "percent_of_heat": 5.6}, {"branch": 5, "at": "q = (0, 1/9, 1/3)", "equivalent_wavevectors": 6, "frequency_cm-1": 44, "speed_km_per_s": 4.0, "lifetime_ps": 18, "percent_of_heat": 5.0}, {"branch": 5, "at": "q = (1/9, 0, 1/3)", "equivalent_wavevectors": 6, "frequency_cm-1": 44, "speed_km_per_s": 4.0, "lifetime_ps": 17, "percent_of_heat": 4.8}, {"branch": 2, "at": "q = (1/9, 0, 1/3)", "equivalent_wavevectors": 6, "frequency_cm-1": 24, "speed_km_per_s": 2.3, "lifetime_ps": 34, "percent_of_heat": 3.2}, {"branch": 1, "at": "q = (0, 1/9, 1/3)", "equivalent_wavevectors": 6, "frequency_cm-1": 23, "speed_km_per_s": 2.2, "lifetime_ps": 37, "percent_of_heat": 3.2}, {"branch": 1, "at": "q = (0, 0, 1/3)", "equivalent_wavevectors": 2, "frequency_cm-1": 17, "speed_km_per_s": 2.4, "lifetime_ps": 68, "percent_of_heat": 3.1}], "heat_capacity_weighted_anharmonic_linewidth_percent_of_frequency": 4.3, "cubic_forces_at_classical_thermal_displacements_percent_of_harmonic": 22, "four_phonon_percent_of_heat_carrying_phonons_scattering": 9, "tunnelling_percent_of_conductivity": 10}, "structure": {"cell": {"a": 6.389, "c": 15.718}, "sites": [["Ba", "3a", 0.4261, 0, "1/3"], ["Cu", "6c", 0.0635, 0.4321, 0.4214], ["Sn", "3b", 0.2945, 0, "5/6"], ["S", "6c", 0.0601, 0.5582, 0.0469], ["S", "6c", 0.1124, 0.7653, 0.502]], "relaxed_in": "r²SCAN", "starting_structure": "a calculated one from the Materials Project"}, "ground_state": {"method": "r²SCAN", "program": "dft", "energy_above_hull_meV_per_atom": 0, "magnetic_order": "none"}, "notes_on_the_results": {"notes": ["The conductivity would be 9% higher without four-phonon scattering, and unchanged in the relaxation-time approximation.", "Our own correction for the longest sound waves, which phono3py's mesh samples poorly, gives 20% of the conductivity.", "The grains' walls are taken to scatter every phonon. The conductivity in grains includes 0.20 W/(m K) of tunnelling, which was calculated again with the walls' scattering added to the modes' widths. The values by axis within one grain include tunnelling.", "Tunnelling isn't calculated again for the mean values without four-phonon scattering and with one isotope of each element, but is held at 0.20 W/(m K).", "By the fitted force constants, the lowest optical mode at Γ is 44 cm⁻¹, moving the atoms mostly perpendicular to c, with 38% of its kinetic energy on Ba, 26% on Cu, 18% on S and 17% on Sn; and the lowest mode of the waves that double the cell, at A, is 24 cm⁻¹, moving the atoms mostly perpendicular to c, with 31% of its kinetic energy on Ba, 26% on Cu, 24% on S (12% on S1 and 11% on S2) and 19% on Sn. Under 40 cm⁻¹ the fit can be off by tens of cm⁻¹, and can hide a weak instability. A mode can be low because its atoms are heavy, so these shares needn't show which atom is held most loosely.", "At 300 K its phonons are strongly damped. Heat then also shifts their frequencies, which is left out, and can change the value by a third or more.", "A separate calculation of its harmonic spectrum, by frozen waves, found no imaginary mode at its own wavevectors."]}, "run_times": {"this_property": ["Drawing of randomly displaced supercells: 2 s on 4 vCPUs (AMD EPYC).", "r²SCAN single point, 62 runs: from 9 s (72 atoms, 3 k-points) to 89 s (120 atoms, 2×2×2 k-mesh) on 16 vCPUs, summing to 25 min.", "r²SCAN DFPT permittivity and Born charges with their ground state (24 atoms, 72 k-points, further k-points of its own for the field's response): 3.2 min on 16 vCPUs (AMD EPYC).", "phono3py and FourPhonon, phonon Boltzmann transport with three-phonon scattering and randomly sampled four-phonon processes, after a fit of force constants to given forces (24 atoms, 243 three-phonon q-points): 5.2 min on 16 vCPUs (AMD EPYC).", "Together these used 8.9 vCPU-hours."]}}